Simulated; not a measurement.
{"formula": "SrPd2Bi2", "space_group": "P2_1/m", "property": "orbital make-up of the electronic states", "method": {"name": "r²SCAN+rVV10, with Löwdin's projections of the states", "program": "our DFT code", "known_error": "In our tests on 61 crystals, our DFT code and VASP agreed within 0.05 eV on a centre and 1 point on a share nine times in ten, but another choice of orbitals often changes a share by 10 to 60% of itself, and typically moves a centre by 0.1 eV, or by 0.3 for an early metal's d and 0.7 for a metal's p."}, "notes": ["Our DFT code projects the states on free atoms' orbitals, made orthogonal by Löwdin's method, and our own script averages over energy, so counts and shares are approximate.", "A shell's centre is the mean energy of the middle 80% of its filled states, over all its element's atoms, and its marks are the means around their 10% and 90% points. Its count includes its share of the bonds, so a formally empty shell has one too.", "Energies are from the Fermi level, and states are counted down to −12 eV, or −17 for Bi 6s and Bi 6p. A shell may have gaps between its marks, so its centre is a mean and needn't be a level. Weight in a distant band can pull a mark far out, and the centre too.", "Densities of states are of both spins, and are converged to about 5%, except beside narrow peaks and in dips. Those at the Fermi level are averaged over about 0.1 eV, so beside a steep edge they take in its tail.", "The rest of the states lies in shells that aren't named, such as most elements' outer s, or in no orbital, as between the atoms. Most metals' empty p shells aren't projected on, so their neighbours' counts and shares take in part of that weight.", "The empty d shell of Sr is projected on for the shares, and not for the counts.", "The d shell of Sr is wide enough to take in part of the neighbours' states, so its weight at the Fermi level can be too high.", "These states are calculated without spin–orbit coupling, which would split Bi 6p."], "structure": {"cell": {"a": 4.898, "b": 4.765, "c": 10.77, "beta": 91.87}, "sites": [["Sr", "2e", 0.2387, 0.25, 0.238], ["Pd", "2e", 0.2538, 0.25, 0.6292], ["Pd", "2e", 0.8103, 0.25, 0.0001], ["Bi", "2e", 0.2924, 0.25, 0.8795], ["Bi", "2e", 0.7484, 0.25, 0.5041]], "relaxed_in": "r²SCAN+rVV10", "starting_structure": "a calculated one from the Materials Project"}, "values": {"filled_shells": {"Pd 4d": {"electrons_per_atom": 9.4, "centre_eV": -3.07, "lower_mark_eV": -4.4, "upper_mark_eV": -1.7}, "Bi 6s": {"electrons_per_atom": 1.8, "centre_eV": -11.21, "lower_mark_eV": -12.2, "upper_mark_eV": -5.5}, "Bi 6p": {"electrons_per_atom": 3.6, "centre_eV": -3.07, "lower_mark_eV": -5.1, "upper_mark_eV": -0.6}}, "states_at_the_fermi_level_per_eV_per_atom": 0.41, "mean_states_per_eV_per_atom_in_ranges_from_the_fermi_level": {"−1.5 to 0 eV": 0.56, "−0.3 to 0 eV": 0.45, "0 to 0.3 eV": 0.44, "0 to 1.5 eV": 0.35}, "shares_at_the_fermi_level_percent": {"Bi 6p": 46, "Pd 4d": 25, "Sr 4d": 16, "Bi 6s": 4, "the rest": 8}, "states_at_the_fermi_level_per_eV_per_atom_of_its_element": {"Sr 4d": 0.33, "Pd 4d": 0.26, "Bi 6s": 0.044, "Bi 6p": 0.47}}, "ground_state": {"method": "r²SCAN+rVV10", "program": "our DFT code", "energy_above_hull_meV_per_atom": 0, "magnetic_order": "none"}, "notes_on_the_results": {"notes": ["Within 1.5 eV of the Fermi level the density of states, per eV and atom and averaged over about 0.1 eV, is highest (0.72) at −1.45 eV. Within 1.5 eV of the Fermi level it is lowest (0.21) at the upper end of that range."]}, "run_times": {"this_property": ["Our DFT code, r²SCAN+rVV10 single point with density of states, 2 runs (10 atoms, 224 k-points, 1,176-point k-mesh for the density of states): 43 to 85 s each on 16 vCPUs.", "Of these, the runs added for the analysis of the shells (methods run: r²SCAN+rVV10) used 11 vCPU-minutes.", "Of these, the runs added for the analysis of the Fermi level (methods run: r²SCAN+rVV10) used 23 vCPU-minutes.", "A calculation may also rest on runs that weren't added for it."]}}